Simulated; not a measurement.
{"formula": "Nb2Co2Ni", "space_group": "Immm", "property": "electric field gradients and quadrupole couplings", "method": {"name": "r²SCAN", "program": "our DFT code", "known_error": "In our tests on 74 crystals, none a known magnet or with a U, 83 quadrupole couplings lay typically 10% from the measured ones, but small ones can be far off, and in four salts with nearly degenerate d orbitals Fe's Mössbauer splittings were mostly 1.6 to 3 times too large."}, "notes": ["The gradients are for atoms at rest. Vzz is the tensor's principal value of largest size. A coupling is the size of eQVzz/h, for the isotope's tabulated quadrupole moment Q (Stone, IAEA, INDC(NDS)-0833, 2021).", "The gradient at Ni is less sure than the known error says. In our repeats of gradients over 0.3 × 10²¹ V/m² that passed our other checks, our DFT code's and VASP's sizes differed by over a quarter at 17 of 48 sites of Ni and 12 of 44 of Ir, against 4% of all others.", "The gradients are those of the magnetic state, whose order, uneven filling of the orbitals or slight distortion can give a site a gradient or an asymmetry that the structure's symmetry forbids. Where it makes a site's atoms differ, the largest is given. An NQR line leaves out the hyperfine field of that order, which would split it.", "The remaining notes are on the crystal's structure and ground state.", "r²SCAN puts the magnetic metals Cr, Fe and Co too low in energy beside many of their compounds, so one that has been made can seem unstable, most of all where that element is among its competing phases.", "r²SCAN can give a metal moments that are too large, or that the real one lacks, and can choose the wrong order."], "caution": "Some of these results are doubtful; see the notes after them.", "values": {"sites": {"Nb": {"Vzz_1e21_V_per_m2": -1.78, "asymmetry": 0.28, "Vzz_axis": "along c", "isotope": "93Nb", "quadrupole_coupling_size_MHz": 13.8, "highest_NQR_line_MHz": 2.28}, "Co": {"Vzz_1e21_V_per_m2": -0.9, "asymmetry": 0.75, "isotope": "59Co", "quadrupole_coupling_size_MHz": 9.14, "highest_NQR_line_MHz": 1.84}, "Ni": {"Vzz_1e21_V_per_m2": 2.86, "asymmetry": 0.68, "isotope": "61Ni", "quadrupole_coupling_size_MHz": 11.2, "highest_NQR_line_MHz": 6.01}}}, "structure": {"cell": {"a": 3.931, "b": 4.839, "c": 7.16}, "sites": [["Nb", "4i", 0, 0, 0.2925], ["Co", "4g", 0, 0.2722, 0], ["Ni", "2b", 0, 0.5, 0.5]], "relaxed_in": "r²SCAN", "starting_structure": "a calculated one from the Alexandria database"}, "ground_state": {"method": "r²SCAN", "program": "our DFT code", "energy_above_hull_meV_per_atom": 134, "magnetic_order": "antiferromagnetic"}, "notes_on_the_results": {"notes": ["By Löwdin's projections, Nb's d orbitals hold 4.39 electrons, and dxy + dx²−y² − (dxz + dyz)/2 − dz² is −0.05, with z along the axis of Vzz. These counts move charge from anions to cations, so they compare only between sites with like neighbours, and to about 0.03 electron. A positive imbalance makes Vzz more positive, but uneven p orbitals, which aren't counted, often outweigh it.", "At Co and Ni, a coarser mesh of k-points may change the gradient by up to a quarter, or by 0.04 × 10²¹ V/m² where it is small."]}, "run_times": {"this_property": ["Our DFT code, r²SCAN single point with electric field gradients, 2 runs (10 atoms, spin-polarised): 82 s (1,400 k-points) and 3.6 min (2,880 k-points) on 16 vCPUs (Intel Xeon).", "Our DFT code, r²SCAN single point (10 atoms, 640 k-points, spin-polarised): 41 s on 16 vCPUs (Intel Xeon).", "Together these used 90 vCPU-minutes."]}}